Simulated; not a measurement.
{"formula": "Ca2Tc2CP2", "space_group": "C2/m", "property": "relaxed structure and formation energy", "method": {"name": "r²SCAN", "program": "dft", "known_error": "On compounds other than oxides and halides in our tests, it missed measured formation enthalpies by 0.06 eV per atom and volumes by 1.6% on average. Its competing phases and elements may have used any of our builds. Put on one zero, their energies agreed within 0.13 meV per atom in nine of ten, but about one magnetic run in fifty ended in another state."}, "notes": ["A learned potential took the relaxation's first steps, and DFT finished it. No distortion of lower symmetry was looked for, except any that an order of spins or orbitals brings, so the crystal may be unstable against one.", "The hull is built from a list of measured and predicted phases of these elements, in the same method. Most of those were relaxed by a learned potential and then loosely by DFT, which in a few left the potential's cell as it was.", "In our tests the cohesive energies of 22 transition metals missed by 0.4 eV per atom on average, and a compound carries its elements' errors in proportion.", "The density takes Tc's mass number as 98.", "The states at the Fermi level are averaged over about 0.1 eV.", "Our list of phases has no other structure of this formula, so none was compared.", "Technetium has no stable isotope, so this crystal is radioactive."], "values": {"formation_energy_eV_per_atom": -0.835, "energy_above_hull_meV_per_atom": 0, "cohesive_energy_eV_per_atom": 5.27, "band_gap_eV": 0.0, "states_at_fermi_level_per_eV_per_atom": 0.35, "unenhanced_sommerfeld_coefficient_mJ_per_K2_per_mol_of_atoms": 0.84, "density_g_per_cm3": 4.7, "volume_Å3_per_atom": 17.66, "magnetic_order": "none", "dimensions_of_bonding": 3, "is_polar": false, "nearest_neighbours_Å": {"Tc–C": 1.9, "Tc–P": 2.34, "Ca–C": 2.68}, "neighbours": {"Ca": "2 C at 2.68 Å (92° apart), 5 P (1 at 2.98, 2 at 3.04 and 2 at 3.27 Å) and 4 Tc (2 at 3.26 and 2 at 3.31 Å)", "Tc": "1 C at 1.90 Å, 3 P (2 at 2.34 and 1 at 2.37 Å) and 2 Tc at 2.84 Å [TcCP₃ tetrahedron, angles 106 to 113°]", "C": "2 Tc at 1.90 Å (180° apart) and 4 Ca at 2.68 Å", "P": "3 Tc (2 at 2.34 and 1 at 2.37 Å) and 5 Ca (1 at 2.98, 2 at 3.04 and 2 at 3.27 Å)"}, "shortest_distances_of_other_pairs_Å": {"Ca–Ca": 3.58}, "lowest_mixture_of_other_formulas": [{"formula": "CaTc4P2", "space_group": "Cmmm", "share_of_atoms": 0.462, "formation_energy_eV_per_atom": -0.657, "structure_is_from": "OQMD"}, {"formula": "Ca4P3", "space_group": "Pbam", "share_of_atoms": 0.308, "formation_energy_eV_per_atom": -1.341, "structure_is_by_analogy": true}, {"formula": "Ca2C6P", "space_group": "P-3m1", "share_of_atoms": 0.198, "formation_energy_eV_per_atom": -0.457, "structure_is_from": "our own calculations"}, {"formula": "Tc2C", "space_group": "P6_3/mmc", "share_of_atoms": 0.033, "formation_energy_eV_per_atom": -0.086, "structure_is_by_analogy": true}], "energy_above_that_mixture_meV_per_atom": -26}, "structure": {"cell": {"a": 11.208, "b": 3.849, "c": 6.886, "beta": 123.65}, "sites": [["Ca", "4i", 0.434, 0, 0.6843], ["Tc", "4i", 0.19, 0, 0.0739], ["C", "2a", 0, 0, 0], ["P", "4i", 0.1822, 0, 0.7232]], "relaxed_in": "r²SCAN", "before_relaxation": {"source": "a calculated one from the Alexandria database", "space_group": "C2/m", "cell": {"a": 11.278, "b": 3.876, "c": 6.913, "beta": 123.96}, "sites": [["Ca", "4i", 0.4339, 0, 0.6851], ["Tc", "4i", 0.1905, 0, 0.0745], ["C", "2a", 0, 0, 0], ["P", "4i", 0.1806, 0, 0.7208]]}}, "notes_on_the_results": {"notes": ["Through its 2 C and 5 P, Ca shares faces with 3 Ca, edges with 5 Ca and 6 Tc, and corners with 6 Ca and 7 Tc. Through its 1 C and 3 P, Tc shares edges with 6 Ca and 2 Tc, and corners with 7 Ca and 3 Tc (Tc–C/P–Tc 110 to 180°).", "The formation energy is relative to fcc Ca, hcp Tc, graphite and black P (measured enthalpies usually start from red P or else from white P, which lies higher).", "The relaxed crystal is itself among the listed phases, one from Alexandria.", "No lower state came from starting with parallel or opposed spins."]}, "run_times": {"relaxation_and_ground_state": ["The learned potential PET-MAD, first guess at the structure, which DFT may not use (7 atoms): 21 s on 4 vCPUs (AMD EPYC).", "r²SCAN single point, 7 runs (7 atoms): from 4 s (72 k-points, spin-polarised) to 11 s (240 k-points, spin-polarised, light settings) on 4 vCPUs (AMD EPYC), summing to 45 s.", "r²SCAN single point, 5 runs: from 5 s (7 atoms, 756 k-points) to 14 s (14 atoms, 120 k-points, spin-polarised, light settings) on 16 vCPUs, summing to 43 s.", "r²SCAN relaxation (7 atoms, 288 k-points, 6 steps): 5 s on 16 vCPUs (AMD EPYC).", "r²SCAN single point with band energies (7 atoms, 360 k-points, bands at 489 k-points): 9 s on 16 vCPUs (Intel Xeon).", "Together these used 20 vCPU-minutes."]}}